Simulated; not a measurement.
{"property": "binding of a point defect to a dislocation", "host": "SiC", "host_structure": "4H", "dislocation": "Frank partial of vacancy type", "burgers_vector": "1/4[0001], 2.52 Å long", "line": "⟨11-20⟩", "fault_plane": "(0001)", "core": "Si core", "form": "a bonding that a classical potential proposed, split or spread over 6 Å", "defect": "interstitial He", "series": ["Interstitials at the Frank partial of vacancy type (Si core) in 4H-SiC, by defect", "Interstitial He at the dislocations of 4H-SiC, by dislocation"], "definition": "The defect's energy in the perfect crystal less that at its best place found at the core, each over the same cell without it, so that a positive value means attraction. The defect is defined by the atoms added and removed, and may take any shape. The main value has the Fermi level at the middle of each method's own gap, and on each side the charge that HSE06 makes stable there, among those found. The cores' own bands keep their filling.", "cell": "A periodic cell of 720 atoms, 12.3 Å long along the line, has two straight dislocations of opposite sign, joined by a ribbon of Frank stacking fault. Each lies 16 Å from the nearest other, and the cell was strained to cancel its mean stress, except along the line. The two cores are chemically unlike. One dislocation takes the defect.", "method": "Plane-wave PAW DFT in our DFT code, at 0 K, with no vibrations or spin–orbit coupling. Every run has a cutoff of 330 eV (the middle of its fade, and below the program's default for many elements) and Gaussian smearing of 0.01 eV. r²SCAN relaxed the structures, at its own lattice. The values in HSE06 and a dielectric-dependent r²SCAN hybrid (15.1% exact exchange, which is 1/ε∞ in r²SCAN) are single points on those. Each supercell's energy follows our DFT code's search for lower electronic states, magnetic ones included. The reference is a perfect supercell of 768 atoms with the same length along the line. Forces are under 0.02 eV/Å, at the k-point (¼, ¼, ¼). Charged cells have Kumagai and Oba's correction, with r²SCAN's static permittivity (a mean of 10.0), and the two cells are aligned by the potential at the atoms farthest from the cores. A charge counts only where our own test finds its carriers bound to the defect, and not spread through the cell or along a core. A carrier that only a hybrid's own relaxation would trap is missed.", "search": "At the core the learned potential PET-MAD made 96 relaxations, from unlike hollows and other places and from random leaps. At each charge of the main search another learned potential relaxed 76 starts. DFT relaxed 15 structures: the lowest of those, and at other charges its own lowest and some with a bond opened. The perfect crystal was searched likewise, with 2 in DFT.", "known_errors": "This kind of calculation missed its small check against measurements. In Si, r²SCAN binds neutral O 44% and neutral B 90% more strongly than measured, and neutral Au 53% more weakly, though measurements average over sites. A weaker check of sites, mostly against images of nitride alloys, passed with 9 of 10: in eight cases in GaN, AlN and diamond (four from one experiment) r²SCAN puts the solute on the observed side of the core, as its size alone would, and in GaN it picks the dislocation that gathers more Al, but not the one that gathers more Mg. Binding energies in other hosts, and the charge levels, are unchecked. In 15 repeats, a cell with 1.8 times the atoms changed r²SCAN's binding by 0.025 eV (3%) on average, and by up to 0.08 eV (20%) for a charged dopant in GaAs. In 5, a longer line changed it by 0.016 eV (1%) on average. In 29 random cases, two searches from different seeds, one twice as wide and neither with exchanges of atoms, gave main values within 0.05 eV in 25. For a vacancy and an interstitial in SiC they differed by 0.6 and 0.7 eV (19 and 66%). In 6 cases the energy at some charge differed by over 0.1 eV, so the other charges and the levels are less sure. On 67 bindings in 14 semiconductors, r²SCAN in VASP differed by 0.024 eV (2%) on average, and at most by 0.18 eV (43%), for Cu in InP. That leaves out five in which VASP ended in another spin state, and those in which it gave no value. In 58 tests of r²SCAN, PBEsol and RPBE on small cells, these settings gave forces within 0.5% of those at 600 eV with the default cores.", "doubts": ["Some of these results are doubtful; see the notes after them."], "charge": {"at_the_core": 0, "in_the_perfect_crystal": 0}, "binding_energy_eV": {"r²SCAN": 1.42, "HSE06": 1.38, "dielectric-dependent r²SCAN hybrid": 1.41}, "agreement": "All find attraction. They span 0.04 eV, or 3% of their mean size.", "by_charge": {"+2": {"r²SCAN at the core": "4 C + 8 Si at 2.32–2.86 Å, 0.0 μB", "r²SCAN in the perfect crystal": "not calculated"}, "+1": {"r²SCAN at the core": "4 C + 8 Si at 2.32–2.87 Å, 1.0 μB", "r²SCAN in the perfect crystal": "not calculated"}, "0": {"r²SCAN at the core": "5 C + 8 Si at 2.31–2.86 Å, 0.0 μB", "r²SCAN in the perfect crystal": "6 Si + 6 C at 2.01–2.46 Å, 0.0 μB", "binding_eV": {"r²SCAN": 1.42, "HSE06": 1.38}}, "−1": {"r²SCAN at the core": "5 C + 8 Si at 2.31–2.88 Å, 1.0 μB, but not stable while the clean core is neutral, so the core itself may hold these carriers", "r²SCAN in the perfect crystal": "not calculated"}, "−2": {"r²SCAN at the core": "4 C + 8 Si at 2.31–2.81 Å, 0.0 μB, but not stable while the clean core is neutral, so the core itself may hold these carriers", "r²SCAN in the perfect crystal": "not calculated"}}, "charge_levels": {"about": "Transitions between the charges that count, in eV above the perfect crystal's valence edge, so with no shallow, hydrogen-like ones. HSE06 has only the charges that r²SCAN makes stable in or near its gap, at the core or in the crystal. The core's are given only within the window in which the clean core stays neutral, as judged by the clean array's bands and by opening a bond to trap two carriers.", "r²SCAN": {"crystal's_gap": 2.61, "in_the_perfect_crystal": "none found", "window": [0.57, 1.74], "at_the_core": "none found", "binding_eV_with_the_Fermi_level_at_the_window's_ends": [1.42, 1.42]}, "HSE06": {"crystal's_gap": 3.14, "in_the_perfect_crystal": "none found", "window": [0.59, 2.27], "at_the_core": {"+2/0": 0.83}, "binding_eV_with_the_Fermi_level_at_the_window's_ends": [1.85, 1.38]}}, "by_place": {"about": "r²SCAN's binding at each unlike place that it relaxed, with the charge 0 there and in the perfect crystal.", "columns": ["x from the core's middle (Å)", "y", "the clean site's volume (% over the crystal's)", "nearest atoms", "binding (eV)"], "rows": [[0.5, -0.5, 12.7, "5 C + 8 Si at 2.31–2.86 Å", 1.42], [0.7, -0.8, 11.3, "4 C + 8 Si at 2.24–2.79 Å", 1.16], [1.5, -1.1, 15.7, "4 Si + 5 C at 2.07–2.48 Å", 0.81], [0.6, -0.4, 12.4, "4 C + 8 Si at 2.32–2.89 Å", 0.26]]}, "structures_in_r²SCAN": {"about": "Of the main states. Atoms are given in Å from the guest, with z along the line, and at the core y normal to (0001). The crystal's nearest neighbours are 1.89 Å apart. An interstitial's clean site is the six nearest atoms of the clean cell. A Löwdin charge depends on its basis, and suits only a comparison of the two places.", "clean_core": {"period_ang": 3.08, "in_6.16_ang_of_line": {"rings_of_3_4_5_or_7_atoms": {"5": 6, "7": 10}, "atoms_without_their_four_usual_neighbours": {"Si bonded to 3 C and 1 Si": 8}}, "shortest_and_longest_bonds_ang": {"Si–C": [1.82, 2.07], "Si–Si": [2.26, 2.51]}, "least_and_greatest_bond_angle_deg": [85, 136]}, "at_the_core": {"ang_from_the_core's_middle": 0.7, "side": "away from the extra half-plane (stretched)", "clean_site's_Voronoi_volume_percent_over_the_crystal's": 12.7, "electron's_potential_energy_at_the_clean_site_over_the_far_atoms'_eV": -0.14, "nearest_atoms": "5 C + 8 Si at 2.31–2.86 Å", "host_atoms_that_moved_over_0.3_bonds": 2, "Lowdin_charge_e": 0.06, "moment_added_to_the_cell_muB": 0.0, "atoms": ["He 0.00 0.00 0.00", "C 2.23 0.59 -0.14", "C -0.61 1.25 -1.87", "Si -1.93 -0.31 1.38", "Si -1.64 -0.33 -1.75", "Si -0.37 -2.08 1.42", "C 0.64 -2.49 -0.12", "Si 1.49 1.46 1.51", "Si 1.35 1.35 -1.73", "Si -1.57 2.13 -0.51", "C -1.92 1.51 1.25", "Si -0.34 -2.18 -1.68", "Si 2.33 -1.51 -0.14", "C -2.76 -0.72 -0.22", "Si -0.71 1.98 2.56"]}, "in_the_perfect_crystal": {"nearest_atoms": "6 Si + 6 C at 2.01–2.46 Å", "host_atoms_that_moved_over_0.3_bonds": 0, "Lowdin_charge_e": 0.11, "moment_added_to_the_cell_muB": 0.0, "relaxation_volume_from_the_cell's_pressure_ang3": 3.5, "atoms": ["He 0.00 0.00 0.00", "Si -0.91 -0.85 -1.58", "Si 1.82 -0.85 0.00", "Si -0.91 -0.85 1.58", "C -0.90 1.06 -1.56", "C -0.90 1.06 1.56", "C 1.81 1.06 0.00", "C 0.89 -1.47 -1.54", "C 0.89 -1.47 1.55", "C -1.79 -1.47 0.00", "Si 0.89 1.69 -1.55", "Si 0.89 1.69 1.55", "Si -1.79 1.69 0.00"]}}, "notes_on_the_results": {"doubts": ["With the guest taken out again, the dislocation relaxed up to 0.34 eV below the clean cell in r²SCAN. In every method such a fall is taken off the binding of each state whose core has changed in that way, which for the main one is 0.34 eV in r²SCAN, 0.34 eV in HSE06 and 0.41 eV in the dielectric-dependent r²SCAN hybrid. A state that is only about halfway there is unsure by the whole fall, and a level includes any difference between its two charges' falls."]}, "run_times": ["r²SCAN relaxation of the host alone in the dipole's cell, with a search for lower electronic states, in our DFT code (720 atoms): 504 s on 16 vCPUs (AMD EPYC).", "a search of a defect's sites and shapes, with the learned potential PET-MAD, 2 runs (720 to 768 atoms): 403 to 837 s each on 16 vCPUs (AMD EPYC).", "r²SCAN relaxation of the defect in the dipole's cell, with a search for lower electronic states, in our DFT code, 15 runs (721 atoms): 23 to 64 s each on one H100.", "relaxations with a learned potential, and not DFT, 8 runs (721 to 769 atoms): 13 to 31 s each on one shared H100.", "r²SCAN relaxation of the host after the guest has left, in the dipole's cell, with a search for lower electronic states, in our DFT code, 5 runs (720 atoms): 24 to 40 s each on one H100.", "HSE06 single point of the defect in the dipole's cell, with a search for lower electronic states, in our DFT code, 4 runs (721 atoms): 42 to 45 s each on one H100.", "HSE06 single point of the host alone in the dipole's cell, with a search for lower electronic states, in our DFT code (720 atoms): 39 s on one H200.", "HSE06 single point of the host after the guest has left, in the dipole's cell, with a search for lower electronic states, in our DFT code (720 atoms): 42 s on one H100.", "r²SCAN relaxation of carriers that the clean core traps, in the dipole's cell, with a search for lower electronic states, in our DFT code, 2 runs (720 atoms): 547 to 781 s each on 16 vCPUs (AMD EPYC).", "HSE06 single point of carriers that the clean core traps, in the dipole's cell, with a search for lower electronic states, in our DFT code (720 atoms): 39 s on one H200.", "dielectric-dependent r²SCAN hybrid single point of the defect in the dipole's cell, with a search for lower electronic states, in our DFT code (721 atoms): 59 s on one H100.", "dielectric-dependent r²SCAN hybrid single point of the host alone in the dipole's cell, with a search for lower electronic states, in our DFT code (720 atoms): 57 s on one H200.", "dielectric-dependent r²SCAN hybrid single point of the host after the guest has left, in the dipole's cell, with a search for lower electronic states, in our DFT code (720 atoms): 57 s on one H100.", "r²SCAN relaxation of the host alone in the perfect supercell, with a search for lower electronic states, in our DFT code (768 atoms): 617 s on 16 vCPUs (AMD EPYC).", "r²SCAN relaxation of the defect in the perfect supercell, with a search for lower electronic states, in our DFT code, 2 runs (769 atoms): 25 s each on one H100.", "HSE06 single point of the defect in the perfect supercell, with a search for lower electronic states, in our DFT code (769 atoms): 47 s on one H100.", "HSE06 single point of the host alone in the perfect supercell, with a search for lower electronic states, in our DFT code (768 atoms): 44 s on one H200.", "dielectric-dependent r²SCAN hybrid single point of the defect in the perfect supercell, with a search for lower electronic states, in our DFT code (769 atoms): 66 s on one H100.", "dielectric-dependent r²SCAN hybrid single point of the host alone in the perfect supercell, with a search for lower electronic states, in our DFT code (768 atoms): 69 s on one H200."]}